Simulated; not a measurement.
{"formula": "KCdScBr6", "space_group": "P-31c", "property": "band gap", "method": {"name": "HSE06, without phonons or spin–orbit coupling, but for the values that name the coupling", "program": "dft"}, "notes": ["The change that spin–orbit coupling makes to the gap is from HSE06 made self-consistent with it."], "values": {"band_gap_eV": 4.28, "gap_type": "direct", "valence_top_at": "Γ", "conduction_bottom_at": "Γ", "least_direct_gap_eV": 4.28, "band_gap_with_spin_orbit_eV": 4.14, "least_direct_gap_with_spin_orbit_eV": 4.14}, "structure": {"cell": {"a": 7.017, "c": 13.803}, "sites": [["K", "2b", 0, 0, 0], ["Cd", "2c", "1/3", "2/3", 0.25], ["Sc", "2d", "2/3", "1/3", 0.25], ["Br", "12i", 0.0124, 0.3771, 0.637]], "relaxed_in": "r²SCAN+rVV10", "starting_structure": "a calculated one from the Alexandria database"}, "ground_state": {"method": "r²SCAN+rVV10", "program": "dft", "energy_above_hull_meV_per_atom": 25, "band_gap_eV": 3.39, "magnetic_order": "none"}, "notes_on_the_results": {"on_the_method": {"known_error": "In our tests on ten ionic halides to which it gave 4 to 6 eV, HSE06 was 1.1 to 2.6 eV narrower than the measured band gap."}}, "run_times": {"this_property": ["HSE06 single point with band energies (18 atoms, 12 k-points, bands at 3 k-points): 41 s on 16 vCPUs (Intel Xeon).", "r²SCAN+SOC single point with band energies (18 atoms, 12 k-points, with a search for the band edges over many further k-points): 23 s on 16 vCPUs (Intel Xeon).", "HSE06+SOC single point (18 atoms, 12 k-points): 48 s on 16 vCPUs (AMD EPYC).", "r²SCAN single point, 2 runs (18 atoms): 13 s (32 k-points) and 14 s (75 k-points) on 4 vCPUs (Intel Xeon).", "r²SCAN single point with band energies, 2 runs (18 atoms, 32 k-points): 5 s (bands at 28 k-points) and 7 s (bands at 16 k-points) on 16 vCPUs.", "Together these used 35 vCPU-minutes."]}}